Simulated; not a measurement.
{"formula": "Ca3RhBi3", "space_group": "C2/m", "property": "plasma frequency and Fermi velocity", "method": {"name": "r²SCAN+rVV10", "program": "The DFT code and BoltzTraP2 26.3.1", "known_error": "In our tests on 28 metals, its plasma frequencies missed the measured ones by 13% in the median and were mostly too high, most of all in the magnets Fe and FeSn, at 1.7 and 2.6 times the measured."}, "notes": ["BoltzTraP2 interpolated the bands from 1130 irreducible k-points. The sums over the Fermi surface are at 300 K, without spin–orbit coupling. The plasma frequency is Drude's, unscreened. All electrons are taken to have one mean free path λ, which isn't calculated. Correlations that make electrons heavier are left out."], "values": {"plasma_frequency_eV": 2.41, "rms_fermi_velocity_1e5_m_per_s": 3.45, "resistivity_times_mean_free_path_1e-16_ohm_m2": 32.2, "lowest_plasma_frequency_eV": 1.56, "highest_plasma_frequency_eV": 3.02, "resistivity_times_mean_free_path_along_best_axis_1e-16_ohm_m2": 22.3, "resistivity_times_mean_free_path_along_worst_axis_1e-16_ohm_m2": 68.2}, "structure": {"cell": {"a": 11.682, "b": 4.562, "c": 15.276, "beta": 105.69}, "sites": [["Ca", "4i", 0.039, 0, 0.3881], ["Ca", "4i", 0.0615, 0, 0.9107], ["Ca", "4i", 0.2586, 0, 0.2358], ["Rh", "4i", 0.2542, 0, 0.6072], ["Bi", "4i", 0.3356, 0, 0.9262], ["Bi", "4i", 0.3534, 0, 0.4584], ["Bi", "4i", 0.4482, 0, 0.7556]], "relaxed_in": "r²SCAN+rVV10", "starting_structure": "a calculated one from the Alexandria database"}, "ground_state": {"method": "r²SCAN+rVV10", "program": "dft", "energy_above_hull_meV_per_atom": 88, "magnetic_order": "none"}, "notes_on_the_results": {"notes": ["The plasma frequency is 3.02 eV along b, 2.41 at 11° from [10−1] and 1.56 at 5° from [101], with a root mean square of 2.41. On their own k-mesh, these sums have 0.52 states per eV and atom at the Fermi level.", "The resistivity times λ is 22.3 × 10⁻¹⁶ Ω m² along b, 29.8 at 10° from [10−1] and 68.2 at 6° from [101], with a harmonic mean of 32.2."]}, "run_times": {"this_property": ["r²SCAN+rVV10 single point with band energies, 7 runs (14 atoms, 120 k-points): from 21 s (bands at 58 k-points) to 2.7 min (bands at 1,130 k-points) on 16 vCPUs, summing to 8.0 min.", "BoltzTraP2, band interpolation and Boltzmann transport, 4 runs (14 atoms, 7 bands): from 3 s (58 irreducible k-points) to 6 s (1,130 irreducible k-points) on 4 vCPUs (Intel Xeon), summing to 15 s.", "Together these used 2.2 vCPU-hours."]}}